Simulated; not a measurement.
{"formula": "BaRhSi3", "space_group": "I4mm", "property": "optical response and colour of a metal", "method": {"name": "r²SCAN", "program": "dft", "known_error": "In our tests on 21 metals, its reflectance near 633 nm missed the measured one by 4 percentage points in the median, but by 19 to 28 in copper, TiN and AuAl₂, and in an earlier test by 38 in VN."}, "notes": ["The spectrum is that of independent particles, without local fields or spin–orbit coupling. The free electrons' damping isn't calculated, but taken as 0.1 eV. The transitions between bands are smeared by 0.1 eV, and their lifetimes, which would smooth peaks and dips, are left out.", "A reflectance is a flat surface's at normal incidence, and the colour is that of its mirror reflection in daylight. They and ε are means over polarisations. The film is free-standing and has that mean ε, and the sunlight is AM1.5G. The sphere is far smaller than the wavelength, and a value for a range is a mean over photon energy. The dip is the lowest clear local minimum from 390 to 750 nm, and its place is only rough.", "The lowest plasmon is taken as the first energy at which ε₁ rises through zero with an ε₂ under 2, or under 5 if that zero is sharp. The strongest peak of energy loss can lie far higher. Over 8 eV ε₁ often grazes zero, so the plasmon can be many eV wide, and another zero could have counted. Its energy hasn't been tested against measurement."], "structure": {"cell": {"a": 4.353, "c": 10.227}, "sites": [["Ba", "2a", 0, 0, 0], ["Rh", "2a", 0, 0, 0.3495], ["Si", "2a", 0, 0, 0.6036], ["Si", "4b", 0, 0.5, 0.2456]], "relaxed_in": "r²SCAN", "starting_structure": "a calculated one from the Alexandria database"}, "values": {"unscreened_plasma_energy_of_free_electrons_eV": 4.08, "polarisation_of_plasmon_and_onset": "none, as they are those of the mean ε", "lowest_plasmon_eV": 14.63, "interband_onset_eV": null, "reflectance_percent": {"450 nm": 43, "550 nm": 49, "633 nm": 59, "650 nm": 60}, "permittivity_at_633_nm": {"ε1": -7.0, "ε2": 12}, "dip_in_reflectance": {"wavelength_nm": 430, "reflectance_percent": 42}, "interband_ε2": {"0.5 eV": 91, "0.75 eV": 64, "1 eV": 43, "1.25 eV": 41, "1.5 eV": 25, "2 eV": 11, "3 eV": 12, "5 eV": 8.3}, "plasmonic_quality_−ε1/ε2_at_633_nm": 0.59, "colour_CIELAB": {"L*": 76, "a*": 4, "b*": 8, "C*": 9}, "sunlight_absorbed_by_an_opaque_piece_percent": 40, "daylight_through_a_10_nm_film_percent": 38, "width_of_hyperbolic_range_eV": 0.0, "absorption_of_a_small_sphere_in_water_um2_per_um3": {"400 to 700 nm": 19, "700 to 1350 nm": 5.1}, "mean_interband_ε2_from_800_to_2500_nm": 50}, "ground_state": {"method": "r²SCAN", "program": "dft", "energy_above_hull_meV_per_atom": 73, "magnetic_order": "none"}, "notes_on_the_results": {"notes": ["The free electrons' plasma energy is 4.08 eV (4.0 across c and 4.2 along c). The mean ε₁ first rises through zero at 0.43 eV, but with an ε₂ of 97 that is too damped to count as a plasmon. The lowest zero that is sharp, or has little loss, is the plasmon at 14.63 eV.", "Up to 8 eV, the mean ε₂ of the transitions between bands has local peaks of 92 at 0.5 eV and 13 at 3.1 eV. It is already over 1 at 0.3 eV, the lowest energy that is looked at, so no onset is given. A clear window, in which it stays under 1 just above the plasmon, is looked for only where the plasmon lies under 5 eV.", "At 633 nm, by axis, ε is −12 + 13i across c and 2.8 + 9.7i along c. Depending on the polarisation, it reflects 69% across c and 37% along c, a contrast of 32 points.", "The absorption of a small sphere of it in water has no strong, clear peak between 0.5 and 5 eV, but rises to 58 μm² per μm³ by 5 eV. The sphere's plasmon needs ε₁ near −3.5 and a small ε₂.", "From 1.67 eV to 2.81 eV, ε₁ is negative for one polarisation and positive for another, and that is the widest of several such stretches. But to count as hyperbolic it has to be larger in size than ε₂ in both, and no such range is 0.05 eV wide. Within that stretch it comes nearest at 2.17 eV, where ε is −6.9 + 10i across c and 6.3 + 9.6i along c."]}, "run_times": {"this_property": ["r²SCAN single point with independent-particle optics (5 atoms, 600 k-points, 59 bands, k·p interpolation between the k-points): 37 s on 4 vCPUs (AMD EPYC)."]}}